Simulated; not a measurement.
{"what": "One Ar atom of 50 eV hits fluorinated monoclinic HfO₂(-111), with 18.3 F per nm², after 2.3 exchanges per nm² of O for 2 F, along the normal, as an ion from a plasma would", "aimed_at": "a point 0.1 Å from the highest Hf atom", "series": "Other records change one of the energy, the projectile, the angle, the aim and the surface.", "method": "Born–Oppenheimer dynamics on r²SCAN forces from plane-wave PAW DFT in VASP, at a cutoff of 400 eV, with the PAW files F_GW_new, Hf_sv_GW, O_GW_new and Ar_GW, the Γ point, Gaussian smearing of 0.08 eV and no dipole correction. Our script moved the atoms by velocity Verlet, with a varying time step. The slab was relaxed in r²SCAN, to forces of 0.04 eV/Å, and starts at rest, with no thermal or zero-point motion. The Ar arrives as a neutral atom with 50 eV far from the surface, and stands for an ion that has been neutralised on its way in. The atoms at the slab's back are on weak springs, with friction and a mass of at least 16 daltons, so that they take up the shock as a deep solid would. Atoms over 4.6 Å to the side of the first contact have a weaker friction, which takes up what would have spread sideways, unless the projectile has touched them or they're off their sites. Spin-polarised states are tried as atoms come loose. They're also tried every 70 steps while a bond is broken. From 61 fs on, up to 32 more trials come every four steps while a recoil of B, C, N, O, S, Se, Mo or W that has been torn from its bonds has no moment, or has come back with a high spin (when a lower one is tried), and up to 20 of them every ten steps while a bond is broken and there's no spin. A torn recoil counts as loose. If a trial's state is lower, and the atom or group that gains the moment is loose, that gets the difference back as motion, having been pulled back by too high a state. Otherwise the difference is lost. Whatever comes clear of the slab is taken out of the cell, and its energy is corrected for the rest of its way by calculating it and the slab apart. The run ends 60 fs after the last atom had 1 eV or was on its way out, or at a limit of time or steps. It goes on for up to 510 fs after the hardest collision while a halogen, or a projectile heavier than He, is driven in and most of the energy is potential, since it may then rebound. If a bond has changed, an atom other than H is over 2 Å from its place, or the slab has gained or lost an atom, it's then relaxed with its back held, which is a sudden quench.", "surface": "The slab was cut from the bulk crystal, with 3 trilayers, of which the lowest is held. Some of the top layer's O were each exchanged for two F, at places that were sought with the learned potential PET-MAD and ranked in r²SCAN+rVV10. That layer is an oxyfluoride, with about a quarter of the F below the surface. Its back has the same ending, which is held too. The modified layer is the lowest of 9,015 structures that a search on learned potentials tried, of which r²SCAN+rVV10 in our DFT code relaxed and ranked the best. It needn't be the form that a plasma leaves. The cell is Hf₃₆O₄₅F₅₄, over 131 Å², and 13.4 Å thick. Here only 45 atoms count as its back, and the rest are free. Before the impact, as judged by distance, 54 of the cell's 54 F atoms are already bonded to the host.", "known_errors": "This is one trajectory, and no yield or mean. The first collision changes smoothly with the aim and the energy, but what leaves and what damage stays can change wholly with a shift of a few tenths of an Å, as a real surface's vibrations would bring. The surface is undamaged, where one under a plasma is soon disordered. The electrons stay in their ground state, so an ion's neutralisation energy and any heating of the electrons are left out. Along the part of its path that lies no more than 1 Å outside the slab, Lindhard and Scharff's formula puts the projectile's loss to them at 1.9 eV (4% of its energy), which is only a rough guide for so slow an atom, and ignores the slab's gap, which should lessen it. The usual cells' sizes and frictions were tested with the learned potential NEP89 and a ZBL repulsion, on 780 impacts of Ar at 25 to 75 eV on 13 surfaces, against cells of about 800 to 1,500 atoms, which for the amorphous ones were wider but no deeper. The projectile's fate was the same in 97%, and the energy that it kept differed by a mean 0.4% of the impact's. Where either cell lost an atom off its top, both lost as many in about 70%. The counts of broken bonds differed by 28% of their mean. This sort of impact hasn't been checked against measurements.", "depths": "Depths count down from the host's top, which is the highest atom of its own elements in the slab at rest, outside any loose molecule, and are negative above that. Bonds are judged by distance.", "first_atoms_near_the_line_of_flight_in_r²SCAN": [{"atom": "F", "depth_Å": -1.54, "off_the_line_by_Å": 1.13, "bonded_to": "1 Hf", "its_shortest_bond_Å": 1.87, "Bader_charge_e": -0.63}, {"atom": "F", "depth_Å": -0.77, "off_the_line_by_Å": 1.62, "bonded_to": "1 Hf", "its_shortest_bond_Å": 1.88, "Bader_charge_e": -0.64}, {"atom": "Hf", "depth_Å": 0.0, "off_the_line_by_Å": 0.1, "bonded_to": "7 F", "its_shortest_bond_Å": 1.87, "Bader_charge_e": 2.78}, {"atom": "F", "depth_Å": 1.02, "off_the_line_by_Å": 1.97, "bonded_to": "2 Hf", "its_shortest_bond_Å": 2.06, "Bader_charge_e": -0.72}], "outcome_in_r²SCAN": "The Ar is reflected, and keeps 17.69 eV (35.4% of its energy). Knocked off the top: F. Once relaxed, atoms of the slab that have moved by over 1 Å: 2 O and 9 F (the deepest began 4.1 Å beneath the host's top), of which 4 took a like atom's place. The furthest move is 4.10 Å. Bonds between its remaining atoms that are broken: 7 Hf–F and 3 Hf–O. New ones: 5 Hf–F and 3 Hf–O (2.00 to 2.27 Å).", "the_trajectory_in_r²SCAN": {"fs": 671, "steps": 284, "the_projectile's_greatest_depth_Å": -1.38, "its_closest_approaches_Å": {"F": 1.58, "Hf": 1.54}, "falls_to_a_lower_electronic_state": ["0.03 eV at 45 fs, of which 0.03 went back into motion"], "what_came_clear": [{"what": "Ar", "through": "the top", "clear_after_fs": 62, "kinetic_energy_far_away_eV": 17.69, "degrees_from_the_normal": 52, "turned_by_degrees": 128, "cost_of_the_rest_of_its_way_when_taken_out_eV": 0.02}, {"what": "F", "through": "the top", "clear_after_fs": 170, "from_depths_Å": [-1.5], "kinetic_energy_far_away_eV": 1.76, "degrees_from_the_normal": 50, "cost_of_the_rest_of_its_way_when_taken_out_eV": 0.52}], "greatest_kinetic_energy_of_one_of_the_slab's_atoms_eV": {"O": {"in_the_trajectory": 0.38, "from_a_head-on_collision_of_two_free_atoms": 40.84}, "Hf": {"in_the_trajectory": 11.21, "from_a_head-on_collision_of_two_free_atoms": 29.89}, "F": {"in_the_trajectory": 11.7, "from_a_head-on_collision_of_two_free_atoms": 43.68}}, "where_the_energy_is_at_the_end_eV": {"the_motion_of_all_that_left": 19.45, "the_motion_of_all_that_stayed": 4.28, "potential_energy": 15.83, "taken_up_by_friction": 11.22, "lost_by_the_total's_error": -0.79}, "some_steps": {"columns": ["fs", "the projectile's depth, Å", "its kinetic energy, eV", "its nearest atom, Å", "the slab's kinetic energy, eV", "the potential energy, eV"], "rows": [[0.8, -4.56, 50.02, "F 3.23", 0.0, -0.02], [5.0, -3.91, 49.89, "F 2.63", 0.0, 0.11], [9.2, -3.26, 48.57, "F 2.07", 0.03, 1.39], [13.4, -2.63, 42.31, "F 1.66", 0.91, 6.78], [18.9, -1.93, 30.37, "F 1.71", 8.84, 10.71], [25.3, -1.4, 7.51, "Hf 1.54", 16.68, 25.97], [26.5, -1.38, 7.12, "Hf 1.56", 18.62, 24.36], [35.3, -1.69, 17.23, "F 2.20", 23.35, 9.48], [42.3, -2.07, 17.69, "F 2.52", 19.81, 12.61], [49.3, -2.47, 17.74, "F 3.00", 17.1, 15.27], [56.3, -2.87, 17.73, "F 3.55", 17.08, 15.27], [96.4, null, null, null, 12.39, 19.81], [632.5, null, null, null, 5.41, 15.22]]}}, "the_hardest_collision": {"about": "The step with the greatest force on the projectile, before anything had left. Its potential energy counts from the slab at rest and the projectile far away, and is a single point in each method on r²SCAN's structures.", "fs": 25.3, "depth_Å": -1.4, "nearest_atom": "Hf", "distance_Å": 1.54, "r²SCAN_force_eV_per_Å": 82.6, "the_projectile's_kinetic_energy_eV": 7.51, "potential_energy_eV": {"r²SCAN": 25.97, "r²SCAN+rVV10": 25.83, "PBEsol": 25.01, "RPBE": 26.56}, "the_methods'_spread": "1.55 eV, which is 3% of the impact's energy"}, "afterwards": {"about": "The slab was relaxed in r²SCAN to forces of 0.07 eV/Å, which can leave a few tenths of an eV of strain. The lasting energy is that of this slab, and of each atom or group that was taken out, relaxed and at rest, over the untouched slab's and the free projectile's. The other methods' are single points on r²SCAN's structures.", "lasting_energy_eV (negative is downhill)": {"r²SCAN": 8.52, "r²SCAN+rVV10": 8.56, "PBEsol": 8.66, "RPBE": 7.96}, "methods_on_its_sign": "they agree", "starting_places_with_no_like_atom_within_1_Å": "2 O and 6 F", "net_moment_before_and_after_μB": [0.0, 1.0], "the_furthest_moves_of_over_1_Å": ["F from -1.91 0.52 -1.02 to 1.67 -0.44 0.75", "F from 1.46 0.70 0.77 to 2.78 2.22 -2.36", "F from 1.06 -1.77 -0.04 to 0.70 1.24 -1.45", "F from 0.53 1.30 -1.57 to -0.80 1.03 1.29", "F from 2.85 1.90 -2.59 to 2.05 0.76 -4.13", "F from -0.47 -1.01 -2.12 to -1.79 0.17 -1.19", "O from 0.90 -3.30 -2.20 to 0.24 -1.64 -1.50", "O from 1.29 0.29 -4.12 to -0.28 0.33 -3.83", "F from 3.22 -3.37 -0.92 to 2.02 -3.54 -1.27", "F from -4.36 0.00 -1.96 to -5.37 0.42 -2.14"]}, "starting_structure": {"about": "36 atoms at and beneath the first contact, relaxed in r²SCAN. All places are in Cartesian Å, with x and y from the aim, and z from the host's top. The line of flight crosses x = y = 0 at z = 0.00.", "cell": [[11.87, 0.0, 0.0], [-4.945, 11.033, 0.0], [0.0, 0.0, 27.4]], "r²SCAN_gap_on_these_k-points_eV": 4.91, "atoms": ["F -1.06 0.40 1.54", "F 0.48 -4.41 1.01", "F 1.46 0.70 0.77", "F -1.26 -1.92 0.18", "Hf -0.09 -0.03 0.00", "F 1.06 -1.77 -0.04", "Hf -0.10 -3.46 -0.49", "F 3.22 -3.37 -0.92", "F -1.91 0.52 -1.02", "F 3.92 3.89 -1.02", "F -1.95 -3.83 -1.41", "F 0.00 -5.45 -1.46", "F -5.41 -2.33 -1.56", "F 0.53 1.30 -1.57", "F -4.36 0.00 -1.96", "F -0.47 -1.01 -2.12", "F 1.01 3.90 -2.15", "O 0.90 -3.30 -2.20", "F 2.85 1.90 -2.59", "F -3.24 2.02 -2.73", "Hf 3.24 -3.52 -2.81", "Hf 3.96 3.55 -2.89", "F 2.50 -1.55 -2.91", "Hf -2.39 0.05 -2.97", "O -3.13 -1.89 -2.99", "Hf -2.91 -3.81 -3.30", "Hf 0.90 2.21 -3.42", "F -1.02 1.54 -3.52", "Hf 0.65 -1.67 -3.77", "F -0.90 -3.37 -3.83", "O 1.29 0.29 -4.12", "F -0.25 3.96 -4.13", "O -3.96 0.21 -4.34", "O 1.65 -3.57 -4.38", "O -1.21 -0.84 -4.52", "O 0.63 2.16 -5.65"]}, "run_times": ["r²SCAN relaxation in VASP (135 atoms): 4,272 s on 32 vCPUs (AMD EPYC).", "single points of a free atom or molecule in VASP, in several spin states (r²SCAN), 2 runs (1 atoms): 32 to 80 s each on 16 vCPUs (AMD EPYC).", "a leg of a r²SCAN trajectory in VASP, 18 runs (136 atoms): 7,283 to 24,957 s each on 32 vCPUs (AMD EPYC, Intel Xeon).", "single points in VASP (r²SCAN, r²SCAN+rVV10, PBEsol, RPBE), 3 runs (134 to 136 atoms): 617 to 1,076 s each on 32 vCPUs (AMD EPYC, Intel Xeon).", "single points of a free atom or molecule in VASP, in several spin states (r²SCAN, r²SCAN+rVV10, PBEsol, RPBE), 2 runs (1 atoms): 54 to 267 s each on 16 vCPUs (AMD EPYC).", "r²SCAN relaxation in VASP, after an impact, 2 runs (134 atoms): 1,921 to 14,582 s each on 32 vCPUs (AMD EPYC, Intel Xeon).", "r²SCAN single point in VASP, with Bader's charges by critic2 (135 atoms): 321 s on 32 vCPUs (Intel Xeon)."]}